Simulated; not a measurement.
{"formula": "La7Ir5In6Ge3", "space_group": "P-6", "property": "Mössbauer parameters", "of": {"nucleus": "193Ir"}, "method": {"name": "r²SCAN", "program": "dft", "known_error": "These runs use's own PAW data, which differ from the ground state's."}, "notes": ["Spin–orbit coupling is left out, which can move the gradients at and beside Ir and In. In our tests it moved some heavy elements' by next to nothing, and Bi's in Bi₂Se₃ by over half."], "structure": {"cell": {"a": 11.73, "c": 4.281}, "sites": [["La", "1a", 0, 0, 0], ["La", "3j", 0.0721, 0.3754, 0], ["La", "3j", 0.3782, 0.2915, 0], ["Ir", "1c", "1/3", "2/3", 0], ["Ir", "1e", "2/3", "1/3", 0], ["Ir", "3k", 0.2508, 0.0832, 0.5], ["In", "3k", 0.1674, 0.6463, 0.5], ["In", "3k", 0.5185, 0.1687, 0.5], ["Ge", "3k", 0.0786, 0.8431, 0.5]], "relaxed_in": "r²SCAN", "starting_structure": "a guess, made by putting other elements into another crystal's structure, and relaxing or resizing it with learned potentials"}, "values": {"sites": {"Ir1": {"isomer_shift_mm_per_s": 0.19, "quadrupole_splitting_mm_per_s": 0.44, "Vzz_1e21_V_per_m2": 2.85, "asymmetry": 0, "Vzz_axis": "along c"}, "Ir2": {"isomer_shift_mm_per_s": 0.29, "quadrupole_splitting_mm_per_s": 1.24, "Vzz_1e21_V_per_m2": 8.04, "asymmetry": 0, "Vzz_axis": "along c"}, "Ir3": {"isomer_shift_mm_per_s": 1.1, "quadrupole_splitting_mm_per_s": 6.4, "Vzz_1e21_V_per_m2": 41.5, "asymmetry": 0.08, "Vzz_axis": "along c"}}, "mean_isomer_shift_mm_per_s": 0.76}, "ground_state": {"method": "r²SCAN", "program": "dft", "energy_above_hull_meV_per_atom": 6, "magnetic_order": "none"}, "notes_on_the_results": {"notes": ["The parameters are for atoms at rest. Velocities are for the γ ray of 73 keV. The splitting has the sign of eQVzz, for the ground level's tabulated quadrupole moment Q of +751 mb (Stone, IAEA, INDC(NDS)-0833, 2021). A site's number counts its element's sites in the structure's order.", "By Löwdin's projections in the DFT code, Ir1's d orbitals hold 8.16 electrons, and dxy + dx²−y² − (dxz + dyz)/2 − dz² is +0.06, with z along the axis of Vzz; Ir2's d orbitals hold 8.18 electrons, and dxy + dx²−y² − (dxz + dyz)/2 − dz² is +0.10, with z along the axis of Vzz; Ir3's d orbitals hold 8.12 electrons, and dxy + dx²−y² − (dxz + dyz)/2 − dz² is −0.11, with z along the axis of Vzz. These counts move charge from anions to cations, so they compare only between sites with like neighbours, and to about 0.03 electron. A positive imbalance makes Vzz more positive, but uneven p orbitals, which aren't counted, often outweigh it.", "The isomer shift is against Ir metal, from the density at the nucleus by a straight line that is fitted to the measured shifts of 7 sites. So few sites make the known error itself unsure, and five of them are complex ions, which we calculated in salts of our own choice."]}, "run_times": {"this_property": ["r²SCAN single point with electric field gradients (21 atoms, 540 k-points): 6.9 min on 4 vCPUs (Intel Xeon).", "r²SCAN single point with electric field gradients on a coarser k-mesh as a check (21 atoms, 300 k-points): 4.0 min on 4 vCPUs (Intel Xeon).", "r²SCAN single point (21 atoms, 300 k-points): 55 s on 16 vCPUs (AMD EPYC).", "Together these used 58 vCPU-minutes."]}}